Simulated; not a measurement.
{"film": "Mo2N", "face": "β-Mo₂N(001)", "precursor": "Mo(N(CH3)2)4", "co_reactants": ["(CH3)3CNH2"], "about": "A calculated cycle of thermal atomic layer deposition (ALD), in growth on one face of the film itself, so it says nothing of nucleation on another material. Its values are calculated, and use a measurement only where they say so. The precursor and the process may never have been tried, and volatility wasn't calculated. * marks an adsorbed species, (g) a gas and (s) a solid. Formulas show which atoms are joined, and no multiple bonds.", "caveat": "In rev-vdW-DF2's tests of this slab with Cl, CO and an adatom, a finer k-mesh than the energies' moved an energy of adsorption by up to 0.03 eV (1.3%), a wider cell (where the site was the same) by 0.01 eV (0.4%), and more held layers by 0.01 eV (0.6%), where the percentages are of those energies' mean size. In rev-vdW-DF2 3.5% of the bulk crystal's phonon modes are imaginary, down to 125i cm⁻¹, so it may distort, though this slab didn't. By that functional's static energies this ending would take up more N wherever the film is stable, so a lone fragment here binds to a face that would probably be partly covered. Vibrations are taken on a rigid slab, so by the reduced mass the stretch of a bond to one of its N, other than H's, can be a quarter or more too low. The film is taken to be this form of the crystal, though it may grow in another, or be amorphous.", "series": ["Thermal ALD on β-Mo₂N(001) with (CH3)3CNH2, in which the metal's precursor changes", "Thermal ALD on β-Mo₂N(001) from Mo(N(CH3)2)4, in which the co-reactant changes", "Thermal ALD from Mo(N(CH3)2)4 and (CH3)3CNH2, in which the film or its face changes"], "conditions": "Mo(N(CH3)2)4 at 10 Pa for 2 s, then (CH3)3CNH2 at 100 Pa for 10 s, each followed by 5 s in vacuum.", "method": {"slab": "The slab was cut from the crystal at rev-vdW-DF2's lattice (a = 4.244, c = 7.987 Å), and is 10.3 Å thick, with its lowest 67% of atoms held and Mo and N outermost. In rev-vdW-DF2 it had the lowest surface energy of 12 endings with the film's own formula, of 8 low-index faces that aren't polar, each in its smallest cell.", "dft": "Plane-wave PAW DFT in our DFT code. Each adsorbed fragment and each step was calculated alone on a slab about 11 to 14 Å wide. Learned potentials proposed poses and paths, and rev-vdW-DF2 gave the structures and the adsorbates' harmonic vibrations. r²SCAN+rVV10, optB88-vdW and RPBE are single points on those. optB88-vdW is close kin to rev-vdW-DF2, so their agreement shows little. RPBE has no dispersion, and can leave a molecule unbound on those structures, which acts as a false barrier to its landing, so its kinetics means little for bulky precursors.", "network": "The steps were listed by rule: the loss of each ligand, the scissions of small fragments, chosen transfers of H and of ligands, and the ways to volatile products. A step outside that list may be faster. A metal complex or silane that any of our cycles doses is taken only in the pose in which it lands, even where a step makes it on the face. Some have a form that is lower by 0.2 to about 2 eV, so such a step can be far too slow. A larger ligand breaks down only by the one or two routes that a rough search with the learned potential PET-MAD found easiest, and takes H in one order. That choice matters: for one Ru precursor, adding other cycles' carbon fragments cut the growth 7 to 600 times, and the precursor's own deposition thousands of times. On a nitride the metal can also take one NH3, or a fragment of it, which may have fewer H as ligands leave. It keeps that while its other ligands leave in one assumed order. The metal and its N then join a nitride as at a kink, bare or with one adsorbed O, or in the further run with one halogen, and nitrides can grow in every run. No N bridges two adsorbed metal atoms, and the slab's own N can be bonded to, but leaves only by way of the solid. An amine or a hydrazine gives the metal N only by breaking on the face. For crowding, species with only N, H and the metal count as a co-reactant's, whichever reactant brought their N.", "rates": "Harmonic transition-state theory, on the adsorbates' own modes less a saddle's lowest, with those under 50 cm⁻¹ raised to that, and ideal gases with their full entropy. There's no tunnelling, and equivalent paths count once. Diffusion and a molecule's landing in its adsorbed state are assumed to have no barrier. An atom joins or leaves a solid, with no barrier, as a bare adatom. On a flat face a lone one usually lies well above the solid, so the last ligand may leave more easily at a real step or island. A metal atom can also do so with one of the face's O, as at a kink, and in a further run with one halogen. Either can give etching, which may or may not be real. Where DFT's layers of a compound film's own elements, or of Al or Zn, gather into islands, atoms also pass straight between those and the solids, which can speed etching as well as growth, though a step's values are a lone adatom's. Other atoms first have to leave theirs.", "simulation": "Our own mean-field rate equations, with 15 sites a nm² and nothing fitted to measurements, ran from the clean face for up to 100 cycles. Residues can go on building up for thousands, so even a growth that isn't marked as still changing may later fall, or stop. By-products never return, one with a metal, Si or B but no C or H leaves no faster than its vapour pressure in that functional allows (where it isn't also a reactant, and the calculated solids and 100 Pa of O2 can make it up; RPBE's is often many powers of ten above the others', and can give false etching), and the face keeps its structure. In a cycle, residues stay on top and block the face, and a solid that their chemical potentials favour is only noted. The precursor was also run by itself, on the steps that all its cycles on this face share, and once more with its metal's carbides, nitrides, oxides and phosphides free to grow and one atomic layer of the film within reach. Any carbon of its own can also become graphite, with no barrier, in a third such run, and in no other. In those three its own O, and its N except on a nitride, are crowded as its other fragments are. No other solid has a surface of its own, so the model can miss the growth of an oxide that ends a real window. The cycles ended sooner only where they repeated exactly, or were very slow to integrate. Any others are marked as still changing if their deposit varied by over 5% plus 0.005 atoms a nm² in the last 30, unless they swing. A swing's mean can depend on the time steps. The metal and each calculated compound of the film's two elements can grow, with no barrier to nucleation or to mixing, though a bare metal atom reaches a compound only through its pure solid, and one atomic layer of the earlier film can react in each cycle, or in the whole of a reactant's run by itself. Many windows rest on that depth. Bare foreign adatoms that are under 1e-20 a site name no solid, unless the face also holds islands of them, or bare carbon chains.", "crowding": "A fragment's binding weakens as in DFT's layers of it, or of one with the same two or more atoms other than H, and steeply beyond the densest, which a small cell can make too sharp for a large ligand. Any other, and NH3, is raised by the layer's spreading pressure times its van der Waals footprint, and if it's volatile by at most its binding. Any attraction in DFT's layers is left out, unless single atoms gather into islands. A gas with a calculated vapour pressure counts as volatile above 1e-4 Pa, a sharp switch that can itself start or stop the growth. Only this cycle's own layers lend their curves, so another cycle on this face may crowd the same fragment differently. A molecule that may lie on top of the layer takes almost no room, so one that evaporates slowly can pile up past a layer. A metal complex's saddle is raised as its reactants are, and any other by the mean of its two sides. There are no hydrogen bonds between unlike species, so NH3 and H2O are hindered too much. In 5678 of our rev-vdW-DF2 calculations of a fragment or a saddle in a layer of another, made after this rule was chosen, the mean rise was 0.52 eV, and 0.80 eV by this rule, whose mean error was 0.50 eV (77% of the rises' mean size). 40% of those layers were of O, CO, Cl or F, and 75% on pure metals. A full layer can jam, since a step's products need their whole size in it, which can give a false lack of growth. Growth can be very sensitive to those sizes: making one residue 7% smaller cut one cycle's a hundredfold, and giving fragments that differ only in H their own sizes, in place of one, moved some onsets by over 200 K, in several functionals alike. The model also assumes that H crowds only H, that bare metal atoms crowd only each other, that a co-reactant's own O, N, halogen, Si, B, Al or Zn species crowd only each other (but for O beside a halide or oxide precursor), and that all the rest crowd each other. In DFT's layers those groups do crowd each other. The assumption stands in for a real layer's defects and for reactions on top of it, so the groups' amounts can add up to more than a real face holds. One further run has a single group. Where a layer was calculated in two cells, and its lone fragment binds more strongly in the wider one than in the narrower, that gain is left out, as is any smaller repulsion."}, "checks_against_measurements": ["This model missed our pass mark against published processes (70% of each outcome right, and temperatures within 50 K, better than guessing their median and 75% in order). So did an earlier version, whose cases guided its changes. It ran at its own doses, on flat faces, and is fitted to no case, but wasn't built blind to any. Growth counted, self-limited or not, at any temperature that the paper tried, unless one foreign solid stayed favoured. The figures are rev-vdW-DF2's. Its new cases are too few for a pass. Of 6 processes that grew the metal, it grew it in 3, but all of those are just old cases with one more dose. In 6 that grew an oxide or a nitride, it grew no metal, but nothing else either. For 7 precursors, its temperatures of decomposition were a mean 219 K from the published ones (42% of the absolute temperature; +162 K with its sign), or 120 K (23%; +40 K) if their carbon can become graphite, against 85 K for guessing their median. Many of the published ones are only upper bounds, and one is disputed. On the old cases, which are no test of the changes, it grew the metal in 19 of the 24 that did (RPBE in 4, and rev-vdW-DF2 in 2 if every adsorbate crowds every other), and wrongly in 3 of the 11 that didn't. It was off by 78 K (16%; +58 K) in 18 lowest reported temperatures of growth, against 47 K for guessing, and by 267 K (50%; +255 K) in 8 of decomposition, or 126 K (24%; +37 K) with graphite, against 86 K. Temperatures outside 50 to 650 °C count as those ends, and without graphite 9 of the 15 precursors didn't decompose below 650 °C. Most of the processes that grew the metal burn the ligands of Ru, Rh or Ir, and none confirms the model's growth from a chloride, or of a silicide or an aluminide.", "The model also missed our pass mark on published processes for Co, Cu, Ni, Pt, W and four nitrides, with no silicide or aluminide among them. They were listed beforehand, but the model was then changed after runs on closely related cycles, and a few weren't calculated. In rev-vdW-DF2 it grew the metal in 13 of 15 that did (7 if every adsorbate crowds every other, and 4 in RPBE), though two of those were only a Cu precursor's own decomposition. The count stayed at 13 until more of nitrogen's steps were added, which made it 14, but that came after these results had been seen, so the gain is no test. It grew the metal in just 2 of 12 more that had been set aside as poorer tests. It grew a conducting nitride in 2 of 10 that did, and only from 450 °C. Of 28 that gave an oxide, another nitride or nothing, it wrongly grew the conductor in 11 (4 with that crowding), and nothing in 14. With O₂ or O₃ as the only co-reactant, all 12 processes of Co, Cu, Ni and W really gave oxides, but it gave the metal in 7. It was off by a mean 122 K (23% of the absolute temperature; +89 K with its sign) in 11 lowest reported temperatures of growth, most of all on the nitrides, against 79 K for guessing their median. In 11 temperatures of decomposition, many only bounds and none on Cu or Ni, it was off by 264 K (51%; +264 K), or 135 K (26%; +84 K) with graphite, against 66 K. Those figures count as 650 °C the 2 that didn't grow below that, and the 7 that didn't decompose (1 with graphite).", "Against the tabulated enthalpies of 26 whole reactions of 12 precursors (halides, carbonyls and RuO₄), for each molecule of precursor, the mean absolute error was 1.57 eV (47% of the mean size) in rev-vdW-DF2, 1.59 (47%) in r²SCAN+rVV10, 1.94 (57%) in optB88-vdW and 1.76 (52%) in RPBE. Every one was too far uphill in every method, so the methods' spread doesn't show this error. VASP repeated three of them in all but RPBE, and was a further 0.05 to 0.36 eV uphill (2% to 13% of the error). In rev-vdW-DF2, 93 differences between them of over 0.3 eV (5.1 on average) were 15% off, and 95% had the right sign. So rev-vdW-DF2 missed our pass mark (0.5 eV and 15%). For 3 that burn two precursors' ligands, the mean absolute error was 5.53 eV (8.9% of the mean size) in rev-vdW-DF2, 4.46 (7.1%) in r²SCAN+rVV10, 5.67 (9.1%) in optB88-vdW and 4.88 (7.8%) in RPBE. So rev-vdW-DF2 missed our pass mark (the same).", "Against 15 barriers of small molecules on Ru, Rh, Ir and NiAl, derived from measurements (three are those of functionals that match molecular beams, one of them RPBE), the mean absolute error was 0.41 eV (46% of the mean size) in rev-vdW-DF2, 0.50 (55%) in r²SCAN+rVV10, 0.35 (39%) in optB88-vdW and 0.16 (18%) in RPBE. On average rev-vdW-DF2 put the 7 from the gas 0.56 eV (77%) too low, the 5 splittings on the surface 0.29 eV (31%) too low and the 3 recombinations 0.28 eV (22%) too high. In rev-vdW-DF2, 29 differences between them of over 0.2 eV (0.87 on average) were 58% off, and 86% had the right sign. So rev-vdW-DF2 missed our pass mark (0.2 eV and 25%, with differences under 50% off and 85% right in sign). RPBE met it. Trends between faces are barely tested. No measured case had a halogen, a precursor or a large ligand, or was on Mo or a silicide.", "Against 9 binding energies of H, O and small molecules on Ru, Rh and Ir, derived from measurements, the mean absolute error was 0.33 eV (29% of the mean size) in rev-vdW-DF2, 0.49 (43%) in r²SCAN+rVV10, 0.33 (29%) in optB88-vdW and 0.29 (25%) in RPBE. In rev-vdW-DF2, all of them were too strong. RPBE's error is mostly that of NH₃ and two alkanes, which it binds too weakly or not at all. In rev-vdW-DF2, 7 differences between them of over 0.2 eV (0.61 on average) were 25% off, and 100% had the right sign. So rev-vdW-DF2 missed our pass mark (0.2 eV and 25%, with differences under 50% off and 85% right in sign). Trends between faces are barely tested. No measured case had a halogen, a precursor or a large ligand, or was on Mo or a compound."], "this_network": {"fragments": 115, "steps": {"with a saddle": 204, "with no saddle on their lowest proposed path": 2, "with an estimated top": 8}, "layers": 13}, "how_steps_are_given": "Each functional's list is the reaction energy and the barrier (electronic, in eV), and log10 of the rate constant per second at 200, 300 and 400 °C. All are for the bare face, and count from reactants that lie apart, so crowding changes them. A rate is the constant times each reactant's coverage, and a landing's is for one site at its dose's pressure. The bonds and the prefactor are rev-vdW-DF2's, and the prefactor goes with the electronic barrier at 300 °C. The lists of fastest steps rank only scissions, chosen transfers and desorption, and not additions or most other reverse steps, which may be faster.", "cycle": {"simulation": "rev-vdW-DF2's at 400 °C", "outcome": "no growth of Mo2N, with solid C favoured", "route": "A closed route for one unit of film, which doesn't run at any useful rate. It's pieced together from the commonest steps in any of that simulation's cycles, with a preference for taking up a co-reactant and for ordinary by-products.", "net": {"reaction": "2 Mo(N(CH3)2)4(g) + 8/3 (CH3)3CNH2(g) → Mo2N(s) + 8/3 CH3C(CH2)CH3(g) + 8 HN(CH3)2(g) + 5/6 N2(g)", "electronic energy, and free energy at 200, 300 and 400 °C with each gas at 1 bar, in eV": {"rev-vdW-DF2": [-0.31, -5.78, -6.85, -7.91], "r²SCAN+rVV10": [0.02, -5.45, -6.52, -7.57], "optB88-vdW": [0.08, -5.39, -6.46, -7.51], "RPBE": [-1.69, -7.16, -8.23, -9.29]}, "agreement": "The functionals agree on the sign at 300 °C, where they differ by up to 1.77 eV, or 25% of its mean size."}, "doses": [{"dose": "Mo(N(CH3)2)4", "sum": "2 Mo(N(CH3)2)4(g) + 8 CHC* + N* → Mo2N(s) + 8 HN(CH3)2(g) + 8 C2*", "steps": [{"step": "Mo(N(CH3)2)4(g) → Mo(N(CH3)2)4*", "times": "2", "rev-vdW-DF2": [-4.03, 0.0, 3.7, 3.6, 3.6], "r²SCAN+rVV10": [-4.87, 0.0, 3.7, 3.6, 3.6], "optB88-vdW": [-4.11, 0.0, 3.7, 3.6, 3.6], "RPBE": [-0.47, 0.0, -1.6, -2.3, -2.8]}, {"step": "Mo(N(CH3)2)4* → Mo(N(CH3)2)3* + N(CH3)2*", "times": "2", "rev-vdW-DF2": [-1.5, 0.15, 11.6, 11.8, 12.0], "r²SCAN+rVV10": [-1.14, 0.11, 12.0, 12.2, 12.3], "optB88-vdW": [-1.52, 0.14, 11.7, 11.9, 12.1], "RPBE": [-1.81, 0.14, 11.7, 11.9, 12.1], "bonds_at_the_saddle": "Mo–N 2.69 Å", "log10_prefactor": 13.1}, {"step": "CHC* → C2* + H*", "times": "8", "rev-vdW-DF2": [0.12, 1.06, 2.6, 4.4, 5.7], "r²SCAN+rVV10": [0.04, 1.01, 3.1, 4.8, 6.0], "optB88-vdW": [0.14, 1.07, 2.5, 4.3, 5.6], "RPBE": [0.23, 1.14, 1.7, 3.7, 5.1], "bonds_at_the_saddle": "C–H 1.62 Å", "log10_prefactor": 13.7}, {"step": "Mo(N(CH3)2)3* + N* → Mo(N(CH3)2)3N*", "times": "2", "note": "Its lowest proposed path had no saddle. Any further barrier is the height of a pose on that path over the lowest one.", "rev-vdW-DF2": [0.07, 2.7, 4.4, 5.6], "r²SCAN+rVV10": [-0.06, 0.88, 3.1, 4.7, 5.9], "optB88-vdW": [0.06, 0.91, 2.7, 4.4, 5.6], "RPBE": [0.0, 0.99, 1.9, 3.7, 5.0], "log10_prefactor": 12.5}, {"step": "Mo(N(CH3)2)3N* → Mo(N(CH3)2)2N* + N(CH3)2*", "times": "2", "rev-vdW-DF2": [-0.21, 0.65, 6.4, 7.6, 8.5], "r²SCAN+rVV10": [-0.21, 0.7, 5.9, 7.2, 8.1], "optB88-vdW": [-0.17, 0.64, 6.5, 7.7, 8.5], "RPBE": [0.03, 0.57, 7.3, 8.3, 9.1], "bonds_at_the_saddle": "Mo–N 3.27 Å", "log10_prefactor": 13.3}, {"step": "Mo(N(CH3)2)2N* → Mo(N(CH3)2)N* + N(CH3)2*", "times": "2", "rev-vdW-DF2": [0.68, -2.2, 0.5, 2.5], "r²SCAN+rVV10": [0.68, 1.61, -2.9, 0.0, 2.0], "optB88-vdW": [0.71, 1.53, -2.1, 0.7, 2.6], "RPBE": [0.61, 1.74, -4.3, -1.2, 1.0], "bonds_at_the_saddle": "Mo–N 2.69 Å", "log10_prefactor": 14.1}, {"step": "Mo(N(CH3)2)N* → MoN* + N(CH3)2*", "times": "2", "rev-vdW-DF2": [0.76, 1.2, 0.6, 2.8, 4.3], "r²SCAN+rVV10": [0.85, 1.27, -0.2, 2.1, 3.7], "optB88-vdW": [0.75, 1.19, 0.6, 2.8, 4.3], "RPBE": [0.95, 1.42, -1.7, 0.8, 2.7], "bonds_at_the_saddle": "Mo–N 2.89 Å", "log10_prefactor": 13.3}, {"step": "N(CH3)2* + H* → HN(CH3)2*", "times": "8", "rev-vdW-DF2": [0.06, 1.08, 2.1, 4.1, 5.5], "r²SCAN+rVV10": [0.07, 1.15, 1.3, 3.4, 4.9], "optB88-vdW": [0.0, 1.08, 2.1, 4.1, 5.5], "RPBE": [-0.18, 1.02, 2.7, 4.6, 5.9], "bonds_at_the_saddle": "N–H 1.54 Å", "log10_prefactor": 13.6}, {"step": "HN(CH3)2* → HN(CH3)2(g)", "times": "8", "rev-vdW-DF2": [1.51, 1.51, 2.1, 4.6, 6.4], "r²SCAN+rVV10": [1.63, 1.63, 0.8, 3.6, 5.5], "optB88-vdW": [1.57, 1.57, 1.5, 4.1, 6.0], "RPBE": [0.55, 0.55, 12.2, 13.0, 13.1], "log10_prefactor": 17.9}, {"step": "MoN* → MoN(s), as at a kink, with no saddle by assumption", "times": "2", "reaction_energy_eV": {"rev-vdW-DF2": -1.64, "r²SCAN+rVV10": -1.71, "optB88-vdW": -1.57, "RPBE": -1.44}}, {"step": "2 MoN(s) → Mo2N(s) + N*", "reaction_energy_eV": {"rev-vdW-DF2": -0.16, "r²SCAN+rVV10": -0.08, "optB88-vdW": -0.11, "RPBE": -0.35}}]}, {"dose": "(CH3)3CNH2", "sum": "8/3 (CH3)3CNH2(g) + 8 C2* → 8/3 CH3C(CH2)CH3(g) + 5/6 N2(g) + 8 CHC* + N*", "steps": [{"step": "(CH3)3CNH2(g) → (CH3)3CNH2*", "times": "8/3", "rev-vdW-DF2": [-1.59, 0.0, 5.0, 4.9, 4.9], "r²SCAN+rVV10": [-1.75, 0.0, 5.0, 4.9, 4.9], "optB88-vdW": [-1.67, 0.0, 5.0, 4.9, 4.9], "RPBE": [-0.46, 0.0, 4.8, 4.2, 3.8]}, {"step": "(CH3)3CNH2* → CH3C(CH3)CH3* + NH2*", "times": "8/3", "rev-vdW-DF2": [-0.3, 1.31, 0.9, 3.0, 4.5], "r²SCAN+rVV10": [-0.43, 1.38, 0.1, 2.4, 4.0], "optB88-vdW": [-0.32, 1.3, 1.0, 3.1, 4.6], "RPBE": [0.04, 1.45, -0.7, 1.7, 3.4], "bonds_at_the_saddle": "C–N 2.39 Å", "log10_prefactor": 14.5}, {"step": "CH3C(CH3)CH3* → CH3C(CH2)CH3* + H*", "times": "8/3", "rev-vdW-DF2": [-0.38, 0.36, 10.5, 11.0, 11.3], "r²SCAN+rVV10": [-0.35, 0.42, 9.8, 10.4, 10.9], "optB88-vdW": [-0.28, 0.46, 9.4, 10.1, 10.6], "RPBE": [-0.13, 0.59, 8.0, 9.0, 9.6], "bonds_at_the_saddle": "C–H 1.55 Å", "log10_prefactor": 14.1}, {"step": "CH3C(CH2)CH3* → CH3C(CH2)CH3(g)", "times": "8/3", "rev-vdW-DF2": [1.43, 1.43, 2.5, 5.1, 6.9], "r²SCAN+rVV10": [1.68, 1.68, -0.2, 2.9, 5.0], "optB88-vdW": [1.44, 1.44, 2.4, 5.0, 6.8], "RPBE": [0.12, 0.12, 13.0, 13.1, 13.1], "log10_prefactor": 17.7}, {"step": "NH2* → NH* + H*", "times": "8/3", "rev-vdW-DF2": [-0.28, 1.1, 2.9, 4.7, 6.0], "r²SCAN+rVV10": [-0.14, 1.23, 1.5, 3.5, 5.0], "optB88-vdW": [-0.21, 1.15, 2.4, 4.3, 5.6], "RPBE": [-0.09, 1.25, 1.4, 3.4, 4.9], "bonds_at_the_saddle": "N–H 1.34 Å", "log10_prefactor": 14.4}, {"step": "NH* → H* + N*", "times": "8/3", "rev-vdW-DF2": [-0.07, 1.09, 2.9, 4.7, 6.0], "r²SCAN+rVV10": [-0.04, 1.09, 2.9, 4.7, 5.9], "optB88-vdW": [-0.01, 1.12, 2.5, 4.4, 5.7], "RPBE": [0.01, 1.11, 2.6, 4.5, 5.8], "bonds_at_the_saddle": "N–H 1.45 Å", "log10_prefactor": 14.3}, {"step": "C2* + H* → CHC*", "times": "8", "rev-vdW-DF2": [-0.12, 0.95, 2.8, 4.6, 5.9], "r²SCAN+rVV10": [-0.04, 0.97, 2.5, 4.4, 5.7], "optB88-vdW": [-0.14, 0.93, 3.0, 4.8, 6.0], "RPBE": [-0.23, 0.91, 3.2, 4.9, 6.1], "bonds_at_the_saddle": "C–H 1.62 Å", "log10_prefactor": 12.9}, {"step": "2 N* → N2*", "times": "5/6", "rev-vdW-DF2": [1.16, 2.63, -15.4, -10.5, -7.1], "r²SCAN+rVV10": [1.11, 2.58, -14.9, -10.0, -6.7], "optB88-vdW": [1.17, 2.56, -14.7, -9.9, -6.6], "RPBE": [1.05, 2.5, -14.0, -9.3, -6.1], "bonds_at_the_saddle": "N–N 2.15 Å", "log10_prefactor": 12.6}, {"step": "N2* → N2(g)", "times": "5/6", "rev-vdW-DF2": [1.45, 1.45, 1.8, 4.4, 6.2], "r²SCAN+rVV10": [1.52, 1.52, 1.1, 3.8, 5.7], "optB88-vdW": [1.38, 1.38, 2.6, 5.0, 6.8], "RPBE": [0.55, 0.55, 11.4, 12.3, 12.9], "log10_prefactor": 17.1}]}]}, "competing_reactions": {"fastest_steps_of_each_reactant_and_ligand": {"Mo(N(CH3)2)4*": [{"step": "Mo(N(CH3)2)4* → Mo(N(CH3)2)3* + N(CH3)2*", "values": "as above"}, {"step": "Mo(N(CH3)2)4* → Mo(CH3NCH2)(N(CH3)2)3* + H*", "rev-vdW-DF2": [-0.61, 0.6, 7.4, 8.3, 9.0], "r²SCAN+rVV10": [-0.27, 0.69, 6.5, 7.6, 8.3], "optB88-vdW": [-0.44, 0.66, 6.8, 7.8, 8.5], "RPBE": [-0.24, 0.73, 6.1, 7.3, 8.1], "bonds_at_the_saddle": "C–H 1.57 Å", "log10_prefactor": 13.6}, {"step": "Mo(N(CH3)2)4* + H* → Mo(N(CH3)2)3* + HN(CH3)2*", "rev-vdW-DF2": [-1.44, 1.22, 0.7, 3.0, 4.6], "r²SCAN+rVV10": [-1.07, 1.38, -1.0, 1.6, 3.4], "optB88-vdW": [-1.51, 1.24, 0.6, 2.9, 4.5], "RPBE": [-1.99, 1.27, 0.2, 2.6, 4.2], "bonds_at_the_saddle": "Mo–N 3.78 Å, N–H 1.45 Å", "log10_prefactor": 13.7}, {"step": "Mo(N(CH3)2)4* → Mo(N(CH3)2)4(g)", "rev-vdW-DF2": [4.03, 4.03, -19.6, -12.2, -7.1], "r²SCAN+rVV10": [4.87, 4.87, -28.5, -19.6, -13.4], "optB88-vdW": [4.11, 4.11, -20.5, -13.0, -7.7], "RPBE": [0.47, 0.47, 13.0, 13.1, 13.1], "log10_prefactor": 23.2}], "(CH3)3CNH2*": [{"step": "(CH3)3CNH2* → CH3C(CH2)(CH3)NH2* + H*", "rev-vdW-DF2": [-0.2, 0.65, 6.7, 7.6, 8.3], "r²SCAN+rVV10": [-0.24, 0.68, 6.3, 7.3, 8.0], "optB88-vdW": [-0.12, 0.73, 5.8, 6.9, 7.7], "RPBE": [0.09, 0.89, 4.0, 5.5, 6.5], "bonds_at_the_saddle": "C–H 1.53 Å", "log10_prefactor": 13.3}, {"step": "(CH3)3CNH2* → (CH3)3CNH2(g)", "rev-vdW-DF2": [1.59, 1.59, 1.1, 3.9, 5.8], "r²SCAN+rVV10": [1.75, 1.75, -0.5, 2.5, 4.7], "optB88-vdW": [1.67, 1.67, 0.2, 3.2, 5.2], "RPBE": [0.46, 0.46, 13.0, 13.1, 13.1], "log10_prefactor": 17.9}, {"step": "(CH3)3CNH2* → CH3C(CH3)CH3* + NH2*", "values": "as above"}], "N(CH3)2*": [{"step": "N(CH3)2* → CH3NCH2* + H*", "rev-vdW-DF2": [-0.66, 0.49, 8.9, 9.6, 10.0], "r²SCAN+rVV10": [-0.59, 0.54, 8.4, 9.1, 9.7], "optB88-vdW": [-0.51, 0.58, 8.0, 8.8, 9.3], "RPBE": [-0.36, 0.7, 6.7, 7.7, 8.4], "bonds_at_the_saddle": "C–H 1.48 Å", "log10_prefactor": 13.9}]}, "the_precursor_alone": {"about": "One dose and purge of the precursor on the clean face at 400 °C, in rev-vdW-DF2's simulation.", "gases_given_off_less_taken_up_per_nm2": {"H2(g)": 14, "HCN(g)": 5.8, "Mo(N(CH3)2)4(g)": -1.4, "CH3NCH2(g)": 0.0073}, "left_on_each_nm2": {"C*": 5.7, "N*": 5.0, "C2*": 0.074}, "one_of_its_routes": "Mo(N(CH3)2)4(g) → Mo(s) + 4 HCN(g) + 10 H2(g) + 4 C*", "steps": [{"step": "Mo(N(CH3)2)4(g) → Mo(N(CH3)2)4*", "values": "as above"}, {"step": "Mo(N(CH3)2)4* → Mo(N(CH3)2)3* + N(CH3)2*", "values": "as above"}, {"step": "Mo(N(CH3)2)3* → Mo(N(CH3)2)2* + N(CH3)2*", "rev-vdW-DF2": [0.08, 0.88, 4.4, 6.0, 7.1], "r²SCAN+rVV10": [0.04, 0.9, 4.3, 5.9, 7.0], "optB88-vdW": [0.09, 0.88, 4.4, 6.0, 7.1], "RPBE": [0.38, 0.87, 4.6, 6.1, 7.2], "bonds_at_the_saddle": "Mo–N 3.17 Å", "log10_prefactor": 13.7}, {"step": "Mo(N(CH3)2)2* → Mo(CH3NCH2)(N(CH3)2)* + H*", "rev-vdW-DF2": [-0.33, 0.62, 8.0, 8.9, 9.6], "r²SCAN+rVV10": [-0.27, 0.7, 7.1, 8.2, 8.9], "optB88-vdW": [-0.18, 0.73, 6.8, 7.9, 8.7], "RPBE": [-0.21, 0.67, 7.5, 8.5, 9.2], "bonds_at_the_saddle": "C–H 1.52 Å", "log10_prefactor": 14.3}, {"step": "Mo(CH3NCH2)(N(CH3)2)* → Mo(N(CH3)2)* + CH3NCH2*", "rev-vdW-DF2": [0.6, 1.31, -0.4, 2.0, 3.7], "r²SCAN+rVV10": [0.68, 1.31, -0.4, 2.0, 3.7], "optB88-vdW": [0.63, 1.3, -0.3, 2.1, 3.8], "RPBE": [0.75, 1.4, -1.3, 1.3, 3.1], "bonds_at_the_saddle": "Mo–N 3.27 Å", "log10_prefactor": 13.5}, {"step": "Mo(N(CH3)2)* → Mo(CH3NCH2)* + H*", "rev-vdW-DF2": [-0.11, 0.87, 6.2, 7.6, 8.6], "r²SCAN+rVV10": [-0.18, 0.89, 6.0, 7.4, 8.4], "optB88-vdW": [0.06, 0.96, 5.3, 6.8, 7.9], "RPBE": [0.14, 0.54, 9.7, 10.5, 11.0], "bonds_at_the_saddle": "C–H 1.57 Å", "log10_prefactor": 15.3}, {"step": "Mo(CH3NCH2)* → Mo* + CH3NCH2*", "rev-vdW-DF2": [-0.02, 0.7, 6.4, 7.7, 8.6], "r²SCAN+rVV10": [0.23, 0.86, 4.7, 6.3, 7.4], "optB88-vdW": [-0.02, 0.63, 7.1, 8.3, 9.1], "RPBE": [0.14, 0.67, 6.7, 7.9, 8.8], "bonds_at_the_saddle": "Mo–N 2.91 Å", "log10_prefactor": 13.9}, {"step": "N(CH3)2* → CH3NCH2* + H*", "times": "2", "values": "as above"}, {"step": "CH3NCH2* → CH3NCH* + H*", "times": "4", "rev-vdW-DF2": [-0.07, 0.37, 10.1, 10.6, 11.0], "r²SCAN+rVV10": [-0.01, 0.39, 9.8, 10.4, 10.8], "optB88-vdW": [-0.01, 0.38, 9.9, 10.5, 10.9], "RPBE": [0.0, 0.38, 9.9, 10.5, 10.9], "bonds_at_the_saddle": "C–H 1.74 Å", "log10_prefactor": 13.9}, {"step": "CH3NCH* → CH3NC* + H*", "times": "4", "rev-vdW-DF2": [0.0, 0.5, 9.0, 9.7, 10.3], "r²SCAN+rVV10": [0.07, 0.52, 8.8, 9.6, 10.2], "optB88-vdW": [0.11, 0.57, 8.2, 9.1, 9.8], "RPBE": [0.01, 0.49, 9.1, 9.8, 10.4], "bonds_at_the_saddle": "C–H 1.54 Å", "log10_prefactor": 14.2}, {"step": "CH3NC* → CN* + CH3*", "times": "4", "rev-vdW-DF2": [-0.23, 1.33, -0.1, 2.2, 3.9], "r²SCAN+rVV10": [-0.41, 1.33, -0.1, 2.2, 3.9], "optB88-vdW": [-0.26, 1.29, 0.3, 2.5, 4.1], "RPBE": [-0.08, 1.48, -1.6, 0.9, 2.8], "bonds_at_the_saddle": "N–C 1.95 Å", "log10_prefactor": 13.9}, {"step": "CH3* → CH2* + H*", "times": "4", "rev-vdW-DF2": [-0.22, 0.64, 7.4, 8.4, 9.1], "r²SCAN+rVV10": [-0.15, 0.72, 6.7, 7.8, 8.6], "optB88-vdW": [-0.08, 0.7, 6.9, 8.0, 8.7], "RPBE": [0.0, 0.76, 6.2, 7.4, 8.3], "bonds_at_the_saddle": "C–H 1.70 Å", "log10_prefactor": 14.1}, {"step": "CH2* → CH* + H*", "times": "4", "rev-vdW-DF2": [-0.59, 0.08, 12.5, 12.6, 12.6], "r²SCAN+rVV10": [-0.54, 0.08, 12.5, 12.6, 12.6], "optB88-vdW": [-0.54, 0.1, 12.3, 12.4, 12.5], "RPBE": [-0.53, 0.08, 12.5, 12.5, 12.6], "bonds_at_the_saddle": "C–H 1.48 Å", "log10_prefactor": 13.3}, {"step": "CH* → C* + H*", "times": "4", "rev-vdW-DF2": [-0.25, 0.51, 8.4, 9.2, 9.8], "r²SCAN+rVV10": [-0.2, 0.53, 8.3, 9.1, 9.7], "optB88-vdW": [-0.16, 0.57, 7.8, 8.7, 9.3], "RPBE": [-0.09, 0.61, 7.4, 8.4, 9.1], "bonds_at_the_saddle": "C–H 1.51 Å", "log10_prefactor": 13.8}, {"step": "CN* + H* → HCN*", "times": "4", "rev-vdW-DF2": [0.22, 0.49, 7.1, 8.1, 8.7], "r²SCAN+rVV10": [0.22, 0.46, 7.4, 8.3, 9.0], "optB88-vdW": [0.14, 0.46, 7.4, 8.3, 9.0], "RPBE": [0.16, 0.44, 7.6, 8.5, 9.1], "bonds_at_the_saddle": "C–H 1.55 Å", "log10_prefactor": 12.4}, {"step": "HCN* → HCN(g)", "times": "4", "rev-vdW-DF2": [2.39, 2.39, -8.5, -4.1, -1.0], "r²SCAN+rVV10": [2.56, 2.56, -10.2, -5.5, -2.2], "optB88-vdW": [2.3, 2.3, -7.4, -3.2, -0.3], "RPBE": [1.51, 1.51, 0.9, 3.7, 5.6], "log10_prefactor": 17.0}, {"step": "2 H* → H2*", "times": "10", "rev-vdW-DF2": [0.37, 0.56, 6.6, 7.8, 8.6], "r²SCAN+rVV10": [0.29, 0.45, 7.8, 8.8, 9.4], "optB88-vdW": [0.26, 0.44, 7.8, 8.8, 9.4], "RPBE": [0.26, 0.42, 8.0, 8.9, 9.6], "bonds_at_the_saddle": "H–H 1.35 Å", "log10_prefactor": 12.7}, {"step": "H2* → H2(g)", "times": "10", "rev-vdW-DF2": [0.58, 0.58, 9.6, 10.5, 11.2], "r²SCAN+rVV10": [0.69, 0.69, 8.4, 9.5, 10.3], "optB88-vdW": [0.55, 0.55, 9.9, 10.7, 11.3], "RPBE": [0.33, 0.33, 12.3, 12.7, 13.0], "log10_prefactor": 15.6}, {"step": "Mo* → Mo(s)", "reaction_energy_eV": {"rev-vdW-DF2": -2.04, "r²SCAN+rVV10": -2.27, "optB88-vdW": -1.96, "RPBE": -2.14}}]}, "by_thermodynamics": {"about": "Each reactant's most favourable overall reaction by itself or with the film, whatever its rate, among the calculated solids and this network's gases, by rev-vdW-DF2's free energy at 300 °C.", "Mo(N(CH3)2)4": {"reaction": "19 Mo2N(s) + Mo(N(CH3)2)4(g) → 8 Mo2C(s) + 23 MoN(s) + 12 H2(g)", "electronic energy, and free energy at 200, 300 and 400 °C with each gas at 1 bar, in eV": {"rev-vdW-DF2": [-6.73, -14.09, -15.07, -16.05], "r²SCAN+rVV10": [-6.39, -13.75, -14.73, -15.71], "optB88-vdW": [-6.58, -13.94, -14.92, -15.91], "RPBE": [-2.46, -9.83, -10.81, -11.79]}, "agreement": "The functionals agree on the sign at 300 °C, where they differ by up to 4.26 eV, or 31% of its mean size."}, "(CH3)3CNH2": {"reaction": "9 Mo2N(s) + (CH3)3CNH2(g) → 4 Mo2C(s) + 10 MoN(s) + 11/2 H2(g)", "electronic energy, and free energy at 200, 300 and 400 °C with each gas at 1 bar, in eV": {"rev-vdW-DF2": [-1.06, -4.14, -4.53, -4.91], "r²SCAN+rVV10": [-0.79, -3.88, -4.26, -4.65], "optB88-vdW": [-1.09, -4.17, -4.56, -4.95], "RPBE": [0.55, -2.53, -2.92, -3.31]}, "agreement": "The functionals agree on the sign at 300 °C, where they differ by up to 1.64 eV, or 40% of its mean size."}}, "decomposition_in_the_gas": {"method": "Single points in Gaussian bases in our DFT code, on PBE0-D3(BJ) structures, for the single steps that a search with the learned potential OrbMol-v2 found likeliest. Saddles have transition-state theory's rates, and bonds that break without one a ceiling, from rejoining at every collision. The rates are for 10 Pa of the vapour in 100 Pa of N2, and are forward ones alone, so less is lost where the products rejoin. Surfaces, chains and routes of several steps aren't counted, and can be far faster. Against 5 measured rates of silanes' and aluminium alkyls' eliminations at high pressure, the rates were off by a mean factor of 18.1 in ωB97M-V, 19.8 in PBE0-D3(BJ) and 86.0 in r²SCAN-D4. As free-energy barriers, in ωB97M-V, 8 differences between them of over 0.2 eV (0.68 on average) were 29% off, and 100% had the right sign. So ωB97M-V missed our pass mark (tenfold, with differences under 50% off and 85% right in sign). No transition metal's rate was checked, nor the slowing at low pressure. These rates aren't in the simulation.", "Mo(N(CH3)2)4": {"fastest_at_400_°C": "Mo(N(CH3)2)4 → Mo(N(CH3)2)3(CH3N) + CH3", "log10 of a ceiling on the calculated channels' forward rate per second at 200, 300 and 400 °C": {"ωB97M-V": [-1.0, 2.5, 5.1], "PBE0-D3(BJ)": [0.7, 4.1, 6.2], "r²SCAN-D4": [4.8, 6.6, 6.8], "ωB97M(2)": [0.7, 4.1, 6.2]}}, "(CH3)3CNH2": {"fastest_at_400_°C": "(CH3)3CNH2 → CH3C(CH3)NH2 + CH3", "log10 of a ceiling on the calculated channels' forward rate per second at 200, 300 and 400 °C": {"ωB97M-V": [-17.9, -11.6, -7.0], "PBE0-D3(BJ)": [-16.1, -9.9, -5.6], "r²SCAN-D4": [-13.8, -7.9, -3.9], "ωB97M(2)": [-18.6, -12.3, -7.6], "CCSD(T)": [-18.3, -11.8, -7.1]}}}}, "simulated_growth": {"about": "Simulated every 25 °C. Growth is the metal's atoms a nm² in the last cycle, and counts from 0.15. It's unlimited, as in chemical vapour deposition, if it's over 30 or if a dose of the precursor by itself still deposits over a quarter as much after 200 to 1,900 s of it, on the shared steps, which lack any traps or routes that this cycle's add. That deposit may then still be changing, by tenfold or more. What one reactant deposits otherwise is named at about that share, and etching is a net loss of the metal. Such rates assume an endless supply of gas. Self-limited growth needn't be saturated, since the cycle may clear the residues that stop a reactant by itself. A window is where growth is self-limited, the metal's share of the deposit is within 9 at.% of the film's, the precursor doesn't go on depositing with its residues, and no foreign solid is named. One is named only if it's favoured at the end of every dose (in unlimited growth, of the precursor's), among the elements and the incomplete set of compounds, nearly all binary, that were calculated. The face also has to hold over one atom a nm² of each of its foreign elements, even if only in whole ligands, so a solid may be favoured within a window too. Of several, the one that gains most for each of its atoms is named, though another may be more stable. All four functionals put every checked deposition from a halide, a carbonyl or RuO4 too far uphill, by about half of its enthalpy's mean size, so a lack of growth, or etching, may be false even where they agree.", "doubt": "On a nitride the model has only some of the states through which a real cycle may run, and the metal has to lose its halogens and organic ligands before it joins the film. That can decide the outcome, so a lack of growth may be false. The precursor's carbon has no sink in the model's main runs, so any that stays shuts the face, and limits the growth by assumption. A lack of deposition by the precursor alone, or a window's upper end, is therefore no sign that it's stable. In the other limit, if its carbon can also become graphite with no barrier, which may be too easy, the precursor alone first goes on depositing at 300 °C in rev-vdW-DF2. Only bare C atoms and chains become graphite, so any other fragments can jam the face, and delay that by over 100 K. Near or below the simulated amounts of C*, DFT's layers rebuild the face or react, so their saturation is unsure, and a real face may go on reacting.", "rev-vdW-DF2": {"outcomes": {"50 °C": "no growth of Mo2N, with solid MoC favoured", "75 to 650 °C": "no growth of Mo2N, with solid C favoured"}, "°C": [100, 150, 200, 250, 300, 350, 400], "Mo in a cycle": [0, 0, 0, 0, 0, 0, 0], "N in a cycle": [0, 0, 0, 0, 0, 0, 0], "Mo from the precursor alone, with no sink for its carbon": [0, 0.012, 0, 0, 0, 0, 0], "Mo from the precursor alone, if its residues can form solids, and its carbon graphite, with no barrier": [0, 0.012, 0, 0.0073, 0.94, 3.9, 36], "still_changing_in_the_last_cycle": "575 °C", "where_the_film_loses_almost_only_N,_which_can't_last": "550 °C", "C left in broken ligands by its first dose": [7.2, 7.5, 10, 11, 9.7, 5.7, 5.8], "at_400_°C_where_the_cycles_give_no_growth": {"left_on_each_nm2": {"C*": 6.7, "N*": 5.6, "C2*": 0.14, "CH2CC*": 0.13}, "most_limiting_step": "The face is still slowly filling with C, of which the doses remove less than they bring."}}, "r²SCAN+rVV10": {"outcomes": {"50 to 650 °C": "no growth of Mo2N, with solid C favoured"}, "°C": [100, 150, 200, 250, 300, 350, 400], "Mo in a cycle": [0, 0, 0, 0, 0, 0, 0], "N in a cycle": [0, 0, 0, 0, 0, 0, 0], "Mo from the precursor alone, with no sink for its carbon": [0, 0.022, 0, 0, 0, 0, 0], "Mo from the precursor alone, if its residues can form solids, and its carbon graphite, with no barrier": [0, 0.023, 0.0066, 0.056, 0.88, 2.7, 15], "C left in broken ligands by its first dose": [7.3, 7.5, 10, 11, 10, 6.6, 7.6], "at_400_°C_where_the_cycles_give_no_growth": {"left_on_each_nm2": {"C*": 7.3, "N*": 5.6, "C2*": 0.26}, "most_limiting_step": "The face is still slowly filling with C, of which the doses remove less than they bring."}}, "optB88-vdW": {"outcomes": {"50 to 650 °C": "no growth of Mo2N, with solid C favoured"}, "°C": [100, 150, 200, 250, 300, 350, 400], "Mo in a cycle": [0, 0, 0, 0, 0, 0, 0], "N in a cycle": [0, 0, 0, 0, 0, 0, 0], "Mo from the precursor alone, with no sink for its carbon": [0, 0.0095, 0, 0.0067, 0, 0, 0], "Mo from the precursor alone, if its residues can form solids, and its carbon graphite, with no barrier": [0, 0.0095, 0, 0.041, 1.7, 10, 110], "still_changing_in_the_last_cycle": "550 °C", "C left in broken ligands by its first dose": [7.1, 7.5, 10, 10, 7.4, 6.4, 6.4], "at_400_°C_where_the_cycles_give_no_growth": {"left_on_each_nm2": {"C*": 6.8, "N*": 5.6, "C2*": 0.35}, "most_limiting_step": "The face is still slowly filling with C, of which the doses remove less than they bring."}}, "RPBE": {"outcomes": {"50 to 300 °C": "no growth of Mo2N", "325 to 650 °C": "no growth of Mo2N, with solid Mo2C favoured"}, "°C": [100, 150, 200, 250, 300, 350, 400], "Mo in a cycle": [0, 0, 0, 0, 0, 0, 0], "N in a cycle": [0, 0, 0, 0, 0, 0, 0], "Mo from the precursor alone, with no sink for its carbon": [0, 0, 0, 0, 0, 0, 0], "Mo from the precursor alone, if its residues can form solids, and its carbon graphite, with no barrier": [0, 0, 0, 0, 0, 0, 0], "still_changing_in_the_last_cycle": "450 °C", "where_the_film_loses_almost_only_N,_which_can't_last": "425 °C", "C left in broken ligands by its first dose": [0.9, 0.39, 0.2, 0.12, 0.07, 0.043, 0.029], "at_400_°C_where_the_cycles_give_no_growth": {"left_on_each_nm2": {"N*": 5.7, "C*": 3.0}, "most_limiting_step": "The face is still slowly filling with C, of which the doses remove less than they bring."}}, "rev-vdW-DF2, if every adsorbate crowds every other": {"50 °C": "no growth of Mo2N, with solid MoC favoured", "75 to 150 °C": "no growth of Mo2N, with solid C favoured", "175 to 200 °C": "no growth of Mo2N, with solid C favoured; the precursor by itself deposits more if its residues can form Mo2C", "225 to 250 °C": "unlimited growth, off the film's composition, with solid C favoured; the precursor by itself deposits more if its residues can form Mo2C", "275 °C": "no growth of Mo2N, with solid C favoured; the precursor by itself deposits more if its residues can form Mo2C", "300 to 525 °C": "no growth of Mo2N, with solid C favoured; the precursor by itself deposits more if its residues can form MoC", "550 to 650 °C": "no growth of Mo2N, with solid C favoured"}}, "one_simulated_cycle": {"about": "Cycle 100 of rev-vdW-DF2's simulation at 400 °C, on each nm². Only the largest amounts are given.", "doses": [{"dose": "Mo(N(CH3)2)4", "gases_given_off_less_taken_up": {}, "left_after_its_purge": {"C*": 6.7, "N*": 5.6, "C2*": 0.14, "CH2CC*": 0.13}, "change_in_solids": {}}, {"dose": "(CH3)3CNH2", "gases_given_off_less_taken_up": {}, "left_after_its_purge": {"C*": 6.7, "N*": 5.6, "C2*": 0.14, "CH2CC*": 0.13}, "change_in_solids": {}}]}, "simulated_window_up_to_400_°C": {"rev-vdW-DF2": "none", "r²SCAN+rVV10": "none", "optB88-vdW": "none", "RPBE": "none", "agreement": "No functional has one.", "rev-vdW-DF2, if every adsorbate crowds every other": "none"}}